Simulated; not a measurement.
{"formula": "CeYb3S6", "space_group": "P2_1/m", "property": "surface energy and work function", "of": {"face": "(1 0 -3)", "termination": "S, with 2 S at 0.27 Å beneath it as cut"}, "method": {"name": "r²SCAN+rVV10 on a slab", "program": "dft", "known_error": "In our r²SCAN tests on four faces of Fe and Ni, work functions were 0.25 to 1.0 eV too low, and Fe's mean surface energy matched measurement; other magnets' are untested."}, "notes": ["The slab was started in the crystal's magnetic order, and no other was tried at the face.", "Its f electrons can settle in other orbitals than the crystal's, which isn't checked directly. In our tests that moved a metal's surface energy by about 0.1 J/m², and made an oxide's far too high.", "The surface stress is rough: in our test on one face of a metal, it went from 0.8 to 1.9 N/m with the mesh and the thickness.", "The moments are sizes, for each element's outermost atoms, however deep those lie. Each is within a sphere whose radius is about 0.4 of its atom's shortest bond, so a change in that bond at the face changes the value by that alone.", "The cut breaks 8.0 Yb–S (2.64 to 2.95 Å) and 4.8 Ce–S (2.85 to 2.93 Å) bonds per nm², for the two new faces together.", "The slab is bare and stoichiometric. A learned potential (PET-OMat) chose its cut and starting positions, from which r²SCAN+rVV10 relaxed it. A reconstruction may have been missed, and no other thickness was tried.", "The values leave out spin–orbit coupling.", "The remaining notes are on the crystal's structure and ground state.", "r²SCAN leaves the 4f electron of trivalent Ce at the Fermi level, which can make an insulator a metal. A partly filled 4f shell has several states in r²SCAN, and a calculation can end in one that is up to 0.1 eV per atom above the lowest. r²SCAN binds trivalent Yb too weakly, by about 0.6 eV for each Yb atom beyond its usual error, and divalent YbCl₂ by 0.4, in our tests against measurement. It also puts Yb's filled 4f levels too high, which narrows the gap of a compound of divalent Yb or closes it.", "r²SCAN+rVV10 can give a metal moments that are too large, or that the real one lacks, and can choose the wrong order."], "caution": "The crystal's structure or ground state is in some doubt; see the notes after the results.", "structure": {"cell": {"a": 11.171, "b": 3.939, "c": 10.859, "beta": 108.98}, "sites": [["Ce", "2e", 0.1972, 0.25, 0.051], ["Yb", "2e", 0, 0.25, 0.6773], ["Yb", "2e", 0.3355, 0.25, 0.443], ["Yb", "2e", 0.5866, 0.25, 0.1622], ["S", "2e", 0.1134, 0.25, 0.4795], ["S", "2e", 0.2495, 0.25, 0.8107], ["S", "2e", 0.5571, 0.25, 0.3932], ["S", "2e", 0.5975, 0.25, 0.9185], ["S", "2e", 0.7756, 0.25, 0.7416], ["S", "2e", 0.9605, 0.25, 0.111]], "relaxed_in": "r²SCAN+rVV10", "starting_structure": "a calculated one from the Materials Project", "slab": {"atoms": 60, "thickness_A": 10.9, "surface_cell": {"a": 3.94, "b": 31.69, "gamma": 90.0}}}, "values": {"surface_energy_J_per_m2": 0.77, "work_function_eV": 5.91, "tensile_surface_stress_averaged_over_directions_N_per_m": 1.1, "outer_atoms_move_out_from_slab_middle_A": {"S": -0.08}, "moment_within_spheres_of_topmost_atoms_μB": {"Yb": 0.62, "Ce": 0.09}, "their_moment_within_spheres_in_the_crystal_μB": {"Yb": 0.66, "Ce": 0.4}}, "ground_state": {"method": "r²SCAN+rVV10", "program": "dft", "energy_above_hull_meV_per_atom": 24, "magnetic_order": "ferrimagnetic", "kind_of_order_is_decided_in_this_method": false}, "notes_on_the_results": {"notes": ["The remaining notes are on the crystal's structure and ground state.", "The crystal's relaxation moved far from the starting structure.", "The magnetic order is undecided, since the runs disagree on how the lowest states rank.", "With an open 4f shell on Yb, the crystal may really have a gap: in our tests r²SCAN left none in NaYbS₂, to which HSE06 gave 2.2 eV."]}, "run_times": {"this_property": ["The learned potential PET-OMat, first guess at the structure, which DFT may not use (20 atoms): 8 s on 4 vCPUs (Intel Xeon).", "The learned potential PET-OMat, screening and relaxations of candidate slabs, 4 runs: from 63 s (at most 96 atoms, 1 face) to 5.3 min (at most 96 atoms, 13 faces) on 16 vCPUs (AMD EPYC), summing to 10 min.", "r²SCAN+rVV10 relaxation in a fixed cell, 4 runs (spin-polarised, cell with vacuum): from 72 s (20 atoms, 40 k-points, 5 steps) to 14 min (60 atoms, 20 k-points, 11 steps) on 16 vCPUs (Intel Xeon), summing to 24 min.", "r²SCAN+rVV10 single point, 7 runs (spin-polarised): from 64 s (20 atoms, 70 k-points, cell with vacuum) to 12 min (60 atoms, 28 k-points, cell with vacuum) on 16 vCPUs (Intel Xeon), summing to 27 min.", "Together these used 16 vCPU-hours.", "These runs were for 4 cuts of its faces together."]}}